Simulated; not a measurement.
{"formula": "Cu3Mo2O8(OH)2", "space_group": "P-1", "property": "effective masses", "method": {"name": "r²SCAN without spin–orbit coupling or phonons, as the bare bands' conductivity masses, averaged over each edge's carriers at 300 K", "program": "The DFT code and BoltzTraP2 26.3.1", "known_error": "We have no test on magnets or on bands as narrow as its electrons' and holes', whose masses depend strongly on the functional, and whose real carriers often hop as small polarons."}, "notes": ["A carrier's mass is the harmonic mean over directions.", "The distance to the next band is the least at one k-point, among the states within 0.1 eV of the edge.", "The moments are held in their order, which a real crystal may have lost at 300 K. Another order, even of nearly the same energy, can halve or double a heavy mass.", "Values are capped at 50 mₑ. A heavier mass is only rough, and the interpolation's noise can make it far too light.", "The remaining notes are on the crystal's structure and ground state.", "r²SCAN can choose the wrong magnetic order, or give one to a crystal that really has none."], "caution": "Some of these results are doubtful; see the notes after them.", "structure": {"cell": {"a": 5.385, "b": 5.59, "c": 7.547, "alpha": 103.6, "beta": 106.34, "gamma": 97.33}, "sites": [["Cu", "1a", 0, 0, 0], ["Cu", "2i", 0.2216, 0.5862, 0.1925], ["Mo", "2i", 0.3203, 0.7789, 0.6922], ["O", "2i", 0.0371, 0.7924, 0.7708], ["O", "2i", 0.1079, 0.3196, 0.9413], ["O", "2i", 0.2248, 0.7619, 0.4457], ["O", "2i", 0.4354, 0.9516, 0.1723], ["O", "2i", 0.4423, 0.5068, 0.7299], ["H", "2i", 0.2308, 0.3168, 0.868]], "relaxed_in": "r²SCAN", "starting_structure": "a measured one from the Crystallography Open Database"}, "values": {"electron_mass_mₑ": 6.9, "electron_masses_by_direction_mₑ": {"at 16° from b": 4.5, "at 19° from a": 7.7, "at 19° from the normal to the ab plane": 12}, "electron_density_of_states_mass_mₑ": 4.9, "effective_density_of_conduction_states_at_300_K_per_cm3": 2.7e+20, "distance_to_the_next_conduction_band_of_its_spin_eV": 0.07, "hole_mass_mₑ": 15, "hole_masses_by_direction_mₑ": {"at 17° from the normal to the ac plane": 8.5, "at 17° from [10−1]": 15, "at 31° from the normal to the bc plane": "over 50"}, "hole_density_of_states_mass_mₑ": 13, "effective_density_of_valence_states_at_300_K_per_cm3": 1.2e+21, "distance_to_the_next_valence_band_of_its_spin_eV": 0.0}, "ground_state": {"method": "r²SCAN", "program": "dft", "energy_above_hull_meV_per_atom": 0, "magnetic_order": "antiferromagnetic"}, "notes_on_the_results": {"notes": ["Holes: 8.46 mₑ at 17° from the normal to the ac plane, 14.8 at 17° from [10−1] and 63 at 31° from the normal to the bc plane, with a harmonic mean of 14.9. Their density-of-states mass, with all bands and valleys, is 13.1 mₑ. At the edge's own wavevector, the next band of its spin lies 0.21 eV lower. Among the states within 0.1 eV of the edge, that vertical distance falls to zero.", "The gap of these bands, 1.28 eV, is well under HSE06's, 3.83, but HSE06 can overstate the gaps of such compounds, so either may be the nearer.", "The magnetic cell is twice as large as the crystal's primitive cell. That folds the bands, so the next band can be the same one, brought from another wavevector.", "The remaining notes are on the crystal's structure and ground state.", "Without a U, the gap in r²SCAN of a compound with moments on an open d shell can be several times too narrow."]}, "run_times": {"this_property": ["r²SCAN single point with band energies, 4 runs (34 atoms, 120 k-points, spin-polarised): from 59 s (bands at 71 k-points) to 3.2 min (bands at 281 k-points) on 16 vCPUs (AMD EPYC), summing to 8.6 min.", "BoltzTraP2, band interpolation and Boltzmann transport (34 atoms, 14 bands, 324 irreducible k-points): 7 s on 4 vCPUs (AMD EPYC).", "Together these used 2.3 vCPU-hours."]}}